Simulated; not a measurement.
{"property": "hyperfine couplings of a paramagnetic defect, as ESR and ENDOR would see them", "host": "crystalline InGaZnO₄, with Ga and Zn ordered in rows", "formula": "InGaZnO4", "defect": "Zn on a site of Ga next to a vacancy of O", "symbol": "Zn_Ga–v_O", "charge": 0, "spin_S": "1/2", "lies_on": "site 1 of O's 4 kinds (2 Ga and 2 Zn at a mean 1.99 Å in the crystal)", "method": "Every coupling is calculated by DFT, and not measured, in the plane-wave PAW program VASP 6.6.1 (a patched build), with the tensors as in Szász, Hornos, Marsman and Gali (Phys. Rev. B 88, 075202). Each is under its method's name: the screened hybrid HSE06; DD-PBE0, an unscreened hybrid with a share of 1/ε∞ = 0.247 of exact exchange (with ε∞ from r²SCAN in our DFT code); the meta-GGA r²SCAN; or the GGA PBEsol. With less exact exchange a trapped carrier tends to spread further. The cell has 168 sites, on r²SCAN's lattice from our DFT code, with one mean-value k-point, a cutoff of 405 eV and the PAW files Ga_d_GW, In_d, O and Zn_GW. The starting structure and the spin came from an earlier search over sites, shapes and spins, in r²SCAN and HSE06 in our DFT code. HSE06 relaxed it at that spin, aiming at forces under 0.05 eV/Å. Each method was then made self-consistent at that one structure and spin, from HSE06's orbitals. To show the one k-point's error, which is probably smaller in the hybrids, PBEsol was also run on a 2×2×2 Monkhorst–Pack mesh. The contact term includes VASP's perturbative term for the core's polarisation at O, which VASP finds with a GGA's potential in every method. It leaves out the frozen core's polarisation at Ga, In and Zn. The calculation is scalar-relativistic, with no spin–orbit coupling, and so has no g shift and no orbital term. It has no vibrations either. Nuclear spins, moments and abundances are from EasySpin's table, after Stone (IAEA INDC(NDS)-0658 and 0650). For Zn the quadrupole moment is from Stone's later table (INDC(NDS)-0833).", "lab_check": "For nuclei other than transition-metal guests' own, the method passed its check against 73 measured couplings of 45 centres: HSE06's median error in a coupling's size was 7%, with 65 within 30%. DD-PBE0's was 7%, r²SCAN's 10% and PBEsol's 19%. HSE06's median error in 16 measured quadrupole couplings' sizes was 8%, and 58 of 71 centres had the point group of their source's model. Signs weren't checked, and many of the measured values were read from abstracts or from others' tables. Another 8 measured centres have no finished calculation.", "known_error": "In tests in HSE06 on a few centres, the largest coupling of the atom with the most spin changed by up to 7% in a cell twice as large (5 centres, in SiC, AlN, Si₃N₄ and HfO₂), by up to 3% with a higher cutoff and finer grids (9 centres), and by under 1% when relaxed further (10). In the first two of those tests, weaker couplings changed by up to 11% and 6%. All of those were at the Γ point. For five more centres in smaller cells of InGaZnO₄, In₂O₃ and ZnO, three of them at a mean-value point, the higher cutoff and finer grids changed none by over 4%. In narrower gaps the spin reaches further, and the errors are larger: for Se⁺ in Si, in PBEsol, 512 sites on a mesh changed the nearest Si's coupling by about 20%, and a weaker one by over a factor of two. Each PAW file was tested on a few small radicals or free ions, against all-electron X2C in PySCF in the same functional, with the coupling's operator by our own code. Each isotope below has VASP's error in a for the worst test with s-like spin, and for the worst with pure p or d spin, whose a comes from polarisation alone, where there was such a test. Those errors are percentages of the all-electron HSE06 value, and a positive one lies on the side away from zero. With p or d spin, much of r²SCAN's and PBEsol's difference from HSE06 in a is this error in the core's treatment, so b and the atoms' spins compare the functionals more fairly. The field gradients weren't tested in that way. Quadrupole couplings of B, Zn, Ga, Ge and In may be somewhat off. Searching 61 defects again, with three times the random moves, found a lower state at 7 of their 183 stable charges (4%).", "definitions": "Couplings are for H = S·A·I, with the state's whole spin S, and include the sign of the isotope's magnetic moment. The isotropic part a is the contact term. The axial part b is half of the dipolar principal value of largest size, so an axial tensor has a + 2b along its axis and a − b across it. At g = 2, 28.0 MHz splits a line by 1 mT. Vzz is the electric field gradient's principal value of largest size, and η is |Vxx − Vyy|/|Vzz|. In the methods other than HSE06, b and Vzz are from the principal values whose axes lie nearest to HSE06's. An atom's spin is the net spin, in electrons, of all the space that is nearer to it than to any other atom, so a vacancy's is shared among its neighbours. The parts by angular momentum are those within its PAW sphere, which misses much of a diffuse orbital and can take in some of a neighbour's. Places are in Å from the defect's middle. They and the axes are in the Cartesian frame of the primitive cell below. A small v is a vacancy.", "notes": ["In the search this charge was never the lowest, at any Fermi level in the gap, so it would be seen only out of equilibrium, as after light or irradiation."], "structure_in_HSE06": {"in_words": "One Zn lies on a 5-fold site of Ga, with 4 O at 1.97 to 2.12 Å. A 4-fold site of O is empty, 1.97 Å from the Zn. A host's atom between the sites, with an empty site beside it, has sometimes just swung aside, with its bonds whole.", "atoms_as_element_x_y_z_spin": ["Zn -0.84 -0.49 0.16 0.12", "Zn 2.52 -0.40 0.20 0.22", "Zn 0.91 2.38 0.20 0.22", "O -0.76 -0.44 2.13 0.03", "O -2.49 0.58 -0.13 0.01", "O -0.74 -2.45 -0.13 0.01", "O -0.63 -0.37 -1.95 0.04", "Ga 0.87 0.50 -2.52 0.02", "O 0.83 2.31 -2.01 0.04", "O 2.41 -0.43 -2.01 0.04", "O 0.92 2.41 2.17 0.04"]}, "spin_on_all_atoms_by_element": {"HSE06": {"Ga": 0.04, "In": 0.02, "O": 0.37, "Zn": 0.57}, "DD-PBE0": {"Ga": 0.04, "In": 0.02, "O": 0.37, "Zn": 0.57}, "r²SCAN": {"Ga": 0.04, "In": 0.03, "O": 0.4, "Zn": 0.53}, "PBEsol": {"Ga": 0.05, "In": 0.04, "O": 0.45, "Zn": 0.45}, "PBEsol on the mesh": {"Ga": 0.06, "In": 0.05, "O": 0.46, "Zn": 0.43}}, "isotopes": {"⁶⁷Zn": {"I": "5/2", "γ/2π_MHz/T": 2.669, "Q_barn": 0.122, "natural_abundance_percent": 4.1, "tests_on_radicals": {"with s-like spin": {"all_electron_a_in_HSE06_MHz": 577, "VASP's_error_percent": {"HSE06": -2, "r²SCAN": -1, "PBEsol": 0}}, "VASP's_error_in_b_in_HSE06_percent": 3}}, "¹⁷O": {"I": "5/2", "γ/2π_MHz/T": -5.774, "Q_barn": -0.0256, "natural_abundance_percent": 0.038, "tests_on_radicals": {"with s-like spin": {"all_electron_a_in_HSE06_MHz": -275, "VASP's_error_percent": {"HSE06": 3, "r²SCAN": 15, "PBEsol": 6}}, "with pure p spin": {"all_electron_a_in_HSE06_MHz": -58.8, "VASP's_error_percent": {"HSE06": 5, "r²SCAN": 69, "PBEsol": 19}}, "VASP's_error_in_b_in_HSE06_percent": 2}}, "¹¹⁵In": {"I": "9/2", "γ/2π_MHz/T": 9.386, "Q_barn": 0.77, "natural_abundance_percent": 95.71, "tests_on_radicals": {"with s-like spin": {"all_electron_a_in_HSE06_MHz": 3007, "VASP's_error_percent": {"HSE06": -3, "r²SCAN": 0, "PBEsol": 1}}, "with pure p spin": {"all_electron_a_in_HSE06_MHz": -489, "VASP's_error_percent": {"HSE06": -3, "r²SCAN": 2, "PBEsol": -2}}, "VASP's_error_in_b_in_HSE06_percent": 0}}, "⁶⁹Ga": {"I": "3/2", "γ/2π_MHz/T": 10.248, "Q_barn": 0.171, "natural_abundance_percent": 60.108, "tests_on_radicals": {"with s-like spin": {"all_electron_a_in_HSE06_MHz": 1783, "VASP's_error_percent": {"HSE06": -1, "r²SCAN": -3, "PBEsol": 0}}, "with pure p spin": {"all_electron_a_in_HSE06_MHz": -310, "VASP's_error_percent": {"HSE06": 22, "r²SCAN": 31, "PBEsol": 5}}, "VASP's_error_in_b_in_HSE06_percent": -2}}}, "about_the_shells": "No symmetry was imposed on the runs. The approximate point group has those of the crystal's operations that keep the nearby atoms within 0.07 Å (0.2 Å in a flexible network, if its bonds match), and the main spins and their couplings within 15%, in HSE06 or on a mesh if one was run. Spins and tensors are averaged over it, since the supercell and its k-point often have less symmetry than the defect. Where they split like nuclei by more than that, the group found is too low. A shell is the nuclei of one element that lie about as far from the defect's middle and whose principal values match within about 5% of the largest, by symmetry or by chance. Its values are their mean, and its place, neighbours and axis are those of one of them. Only the defect's own atoms, those with the most spin and the most strongly coupled are given, and none that lies nearly as close to the defect's image in the next cell. The values are for one frozen structure, whose spin can be gathered on fewer atoms than ESR finds. A real centre that hops or tunnels between like distortions shows their average, and one on another of the host's sites may differ.", "approximate_point_group": "Cs", "shells": [{"nucleus": "⁶⁷Zn", "count": 1, "role": "the defect's own", "place_Å": "-0.84 -0.49 0.16", "from_the_nearest_atom_with_the_most_spin_Å": 3.35, "neighbours": "4 O at 1.97 to 2.12 Å", "spin_on_each_atom": {"HSE06": 0.121, "DD-PBE0": 0.121, "r²SCAN": 0.111, "PBEsol": 0.094, "PBEsol on the mesh": 0.088}, "spin_in_its_sphere_in_HSE06": {"s": 0.014, "p": 0.016, "d": 0.007}, "isotropic_a_MHz": {"HSE06": 58.6, "DD-PBE0": 58.3, "r²SCAN": 57.6, "PBEsol": 55.2, "PBEsol on the mesh": 52.2}, "axial_b_MHz": {"HSE06": 3.7, "DD-PBE0": 3.73, "r²SCAN": 3.63, "PBEsol": 2.97, "PBEsol on the mesh": 2.74}, "principal_values_in_HSE06_MHz": [66.0, 56.0, 53.8], "axis_of_b_in_HSE06": "0.87 0.50 -0.05", "quadrupole_coupling_eQVzz/h_MHz": {"HSE06": 30.3, "DD-PBE0": 30.4, "r²SCAN": 30.5, "PBEsol": 31.8, "PBEsol on the mesh": 32.2}, "η_in_HSE06": 0.08}, {"nucleus": "⁶⁷Zn", "count": 2, "role": "the one with the most spin in HSE06", "place_Å": "0.91 2.38 0.20", "neighbours": "4 O at 1.97 to 2.21 Å", "spin_on_each_atom": {"HSE06": 0.216, "DD-PBE0": 0.215, "r²SCAN": 0.202, "PBEsol": 0.164, "PBEsol on the mesh": 0.154}, "spin_in_its_sphere_in_HSE06": {"s": 0.042, "p": 0.035, "d": 0.006}, "isotropic_a_MHz": {"HSE06": 179, "DD-PBE0": 178, "r²SCAN": 178, "PBEsol": 153, "PBEsol on the mesh": 145}, "axial_b_MHz": {"HSE06": 6.6, "DD-PBE0": 6.64, "r²SCAN": 6.44, "PBEsol": 5.11, "PBEsol on the mesh": 4.77}, "principal_values_in_HSE06_MHz": [192, 173, 171], "axis_of_b_in_HSE06": "-0.10 0.99 0.14", "quadrupole_coupling_eQVzz/h_MHz": {"HSE06": 21.4, "DD-PBE0": 21.4, "r²SCAN": 21.8, "PBEsol": 24.4, "PBEsol on the mesh": 25.1}, "η_in_HSE06": 0.32}, {"nucleus": "¹⁷O", "count": 2, "place_Å": "0.83 2.31 -2.01", "from_the_nearest_atom_with_the_most_spin_Å": 2.21, "neighbours": "2 Ga at 1.87 to 1.95 Å and 2 Zn at 2.05 to 2.21 Å", "spin_on_each_atom": {"HSE06": 0.042, "DD-PBE0": 0.042, "r²SCAN": 0.042, "PBEsol": 0.039, "PBEsol on the mesh": 0.038}, "spin_in_its_sphere_in_HSE06": {"s": 0.006, "p": 0.024}, "isotropic_a_MHz": {"HSE06": -57.3, "DD-PBE0": -57.5, "r²SCAN": -56.7, "PBEsol": -56.6, "PBEsol on the mesh": -54.1}, "core's_part_of_a_in_HSE06_MHz": 3.16, "axial_b_MHz": {"HSE06": -5.32, "DD-PBE0": -5.39, "r²SCAN": -5.47, "PBEsol": -4.43, "PBEsol on the mesh": -4.2}, "principal_values_in_HSE06_MHz": [-68.0, -52.2, -51.8], "axis_of_b_in_HSE06": "0.07 -0.56 0.83", "quadrupole_coupling_eQVzz/h_MHz": {"HSE06": 3.31, "DD-PBE0": 3.32, "r²SCAN": 3.16, "PBEsol": 2.93, "PBEsol on the mesh": 2.88}, "η_in_HSE06": 0.99}, {"nucleus": "¹¹⁵In", "count": 2, "place_Å": "-0.75 3.37 3.19", "from_the_nearest_atom_with_the_most_spin_Å": 3.56, "neighbours": "6 O at 2.15 to 2.23 Å", "spin_on_each_atom": {"HSE06": 0.003, "DD-PBE0": 0.003, "r²SCAN": 0.003, "PBEsol": 0.004, "PBEsol on the mesh": 0.004}, "spin_in_its_sphere_in_HSE06": {"s": 0.003, "p": 0.001}, "isotropic_a_MHz": {"HSE06": 63.7, "DD-PBE0": 62.3, "r²SCAN": 75.6, "PBEsol": 99.7, "PBEsol on the mesh": 108}, "axial_b_MHz": {"HSE06": 1.2, "DD-PBE0": 1.21, "r²SCAN": 1.17, "PBEsol": 1.13, "PBEsol on the mesh": 1.0}, "principal_values_in_HSE06_MHz": [66.1, 62.6, 62.3], "axis_of_b_in_HSE06": "0.85 -0.44 -0.31", "quadrupole_coupling_eQVzz/h_MHz": {"HSE06": 185, "DD-PBE0": 185, "r²SCAN": 176, "PBEsol": 178, "PBEsol on the mesh": 178}, "η_in_HSE06": 0.53}, {"nucleus": "¹¹⁵In", "count": 2, "place_Å": "2.56 3.38 3.21", "from_the_nearest_atom_with_the_most_spin_Å": 3.57, "neighbours": "6 O at 2.15 to 2.21 Å", "spin_on_each_atom": {"HSE06": 0.003, "DD-PBE0": 0.003, "r²SCAN": 0.003, "PBEsol": 0.004, "PBEsol on the mesh": 0.004}, "spin_in_its_sphere_in_HSE06": {"s": 0.002, "p": 0.001}, "isotropic_a_MHz": {"HSE06": 59.9, "DD-PBE0": 58.5, "r²SCAN": 72.3, "PBEsol": 98.7, "PBEsol on the mesh": 106}, "axial_b_MHz": {"HSE06": 1.01, "DD-PBE0": 1.02, "r²SCAN": 0.96, "PBEsol": 0.88, "PBEsol on the mesh": 0.83}, "principal_values_in_HSE06_MHz": [62.0, 59.0, 58.9], "axis_of_b_in_HSE06": "0.83 0.46 0.30", "quadrupole_coupling_eQVzz/h_MHz": {"HSE06": 142, "DD-PBE0": 142, "r²SCAN": 135, "PBEsol": 136, "PBEsol on the mesh": 136}, "η_in_HSE06": 0.69}, {"nucleus": "¹⁷O", "count": 2, "place_Å": "0.92 2.41 2.17", "from_the_nearest_atom_with_the_most_spin_Å": 1.97, "neighbours": "1 Zn at 1.97 Å and 3 In at 2.17 to 2.18 Å", "spin_on_each_atom": {"HSE06": 0.038, "DD-PBE0": 0.039, "r²SCAN": 0.039, "PBEsol": 0.036, "PBEsol on the mesh": 0.033}, "spin_in_its_sphere_in_HSE06": {"s": 0.005, "p": 0.024}, "isotropic_a_MHz": {"HSE06": -47.3, "DD-PBE0": -47.3, "r²SCAN": -47.0, "PBEsol": -44.8, "PBEsol on the mesh": -43.1}, "core's_part_of_a_in_HSE06_MHz": 3.17, "axial_b_MHz": {"HSE06": -4.84, "DD-PBE0": -4.92, "r²SCAN": -5.05, "PBEsol": -4.11, "PBEsol on the mesh": -3.79}, "principal_values_in_HSE06_MHz": [-57.0, -42.5, -42.4], "axis_of_b_in_HSE06": "-0.05 0.60 0.80", "quadrupole_coupling_eQVzz/h_MHz": {"HSE06": -1.04, "DD-PBE0": -1.03, "r²SCAN": -1.11, "PBEsol": -1.36, "PBEsol on the mesh": -1.43}, "η_in_HSE06": 0.42}, {"nucleus": "¹¹⁵In", "count": 2, "place_Å": "-0.77 -2.34 3.21", "from_the_nearest_atom_with_the_most_spin_Å": 4.86, "neighbours": "6 O at 2.16 to 2.21 Å", "spin_on_each_atom": {"HSE06": 0.002, "DD-PBE0": 0.002, "r²SCAN": 0.003, "PBEsol": 0.004, "PBEsol on the mesh": 0.003}, "spin_in_its_sphere_in_HSE06": {"s": 0.002}, "isotropic_a_MHz": {"HSE06": 54.9, "DD-PBE0": 53.8, "r²SCAN": 65.3, "PBEsol": 90.5, "PBEsol on the mesh": 88.4}, "axial_b_MHz": {"HSE06": 0.84, "DD-PBE0": 0.85, "r²SCAN": 0.81, "PBEsol": 0.74, "PBEsol on the mesh": 0.68}, "principal_values_in_HSE06_MHz": [56.6, 54.2, 53.9], "axis_of_b_in_HSE06": "-0.01 0.96 -0.29", "quadrupole_coupling_eQVzz/h_MHz": {"HSE06": 153, "DD-PBE0": 153, "r²SCAN": 145, "PBEsol": 147, "PBEsol on the mesh": 148}, "η_in_HSE06": 0.74}, {"nucleus": "⁶⁹Ga", "count": 2, "place_Å": "5.87 -0.42 0.17", "from_the_nearest_atom_with_the_most_spin_Å": 3.35, "neighbours": "5 O at 1.86 to 2.17 Å", "spin_on_each_atom": {"HSE06": 0.002, "DD-PBE0": 0.002, "r²SCAN": 0.003, "PBEsol": 0.003, "PBEsol on the mesh": 0.004}, "spin_in_its_sphere_in_HSE06": {"s": 0.002, "p": 0.001}, "isotropic_a_MHz": {"HSE06": 30.0, "DD-PBE0": 29.7, "r²SCAN": 34.9, "PBEsol": 43.9, "PBEsol on the mesh": 48.6}, "axial_b_MHz": {"HSE06": 0.82, "DD-PBE0": 0.83, "r²SCAN": 0.86, "PBEsol": 0.77, "PBEsol on the mesh": 0.69}, "principal_values_in_HSE06_MHz": [31.6, 29.2, 29.1], "axis_of_b_in_HSE06": "0.83 -0.55 0.12", "quadrupole_coupling_eQVzz/h_MHz": {"HSE06": 10.6, "DD-PBE0": 10.6, "r²SCAN": 10.0, "PBEsol": 9.03, "PBEsol on the mesh": 8.98}, "η_in_HSE06": 0.24}], "agreement_between_methods": {"about": "Each is against HSE06. The overlap is 1 − Σ|s − s′|/Σ(|s| + |s′|) over all atoms, and is 1 where their spins are the same. The counts and the mean are over the shells above that have a principal value of 5 MHz or more in HSE06, and the mean is of the changes' sizes, in the principal value whose axis lies nearest to that of HSE06's largest. DD-PBE0 has nearly HSE06's share of exact exchange in this host, so their agreement is little test.", "DD-PBE0": {"overlap_of_the_atoms'_spins": 1.0, "shells_with_the_same_sign_of_a": "8 of 8", "same_strongest_shell": true, "mean_change_in_the_largest_principal_value_percent": 1}, "r²SCAN": {"overlap_of_the_atoms'_spins": 0.96, "shells_with_the_same_sign_of_a": "8 of 8", "same_strongest_shell": true, "mean_change_in_the_largest_principal_value_percent": 9}, "PBEsol": {"overlap_of_the_atoms'_spins": 0.85, "shells_with_the_same_sign_of_a": "8 of 8", "same_strongest_shell": true, "mean_change_in_the_largest_principal_value_percent": 32}}, "host_crystal": {"space_group": "P2/m", "primitive_cell_Å": ["6.6346 0.0248 0.0275", "-1.6479 2.8543 0.0000", "1.6985 0.9806 8.6074"], "supercell_matrix": [[-2, -3, 1], [0, 3, -1], [-1, -3, -1]], "nearest_image_Å": 13.2}, "run_times": ["a rough start in PBEsol or PBEsol+U, an HSE06 relaxation, and the couplings in HSE06 and then in the three other methods, and in PBEsol on a mesh, in VASP (167 atoms): 15,094 s on 32 vCPUs (AMD EPYC)."]}